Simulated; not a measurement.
{"formula": "C6H22N4O16P4Zn4", "space_group": "P-1", "property": "relaxed structure and formation energy", "method": {"name": "r²SCAN+rVV10", "program": "dft", "known_error": "On molecular and organic crystals with hydrogen in our tests, none with a Hubbard U, it put 14 formation energies 0.1 eV per atom below their measured enthalpies, and made volumes 5% too small, on average. Its competing phases and elements may have used any of our builds. Put on one zero, their energies agreed within 0.13 meV per atom in nine of ten, but about one magnetic run in fifty ended in another state."}, "notes": ["The hull is built from a list of measured and predicted phases of these elements, in the same method. Most of those were relaxed by a learned potential and then loosely by DFT, which in a few left the potential's cell as it was.", "The formation energy leaves out zero-point energy, which matters with so much hydrogen, and in our tests those of compounds rich in N–H bonds lay 0.06 to 0.19 eV per atom below their measured enthalpies.", "An organic compound can lie far above the hull and still keep, since its bonds change only over high barriers.", "The groups are judged by their atoms' distances, and leave out bonds to metals.", "A label such as N1 counts that element's sites, in the structure's order.", "The formation energy is relative to N₂ molecules, H₂ molecules, hcp Zn, graphite, black P (measured enthalpies usually start from red P or else from white P, which lies higher) and O₂ molecules.", "The gap in r²SCAN+rVV10 is typically 20 to 30% too narrow, by our tests."], "values": {"formation_energy_eV_per_atom": -1.111, "energy_above_hull_meV_per_atom": 71, "cohesive_energy_eV_per_atom": 4.38, "band_gap_eV": 4.95, "gap_is_direct": true, "least_direct_gap_eV": 4.95, "density_g_per_cm3": 2.74, "volume_Å3_per_atom": 8.58, "magnetic_order": "none", "covalent_groups_of_non_metals_per_formula_unit": {"C6H22N4": 1, "PO4": 4}, "dimensions_of_bonding": 3, "is_polar": false, "nearest_neighbours_Å": {"N–H": 1.03, "H–C": 1.09, "P–O": 1.52, "Zn–O": 1.92}, "neighbours": {"N1": "2 H at 1.03 and 1.04 Å (104° apart) and 2 C at 1.49 and 1.50 Å (C–N–C 112°)", "N2": "3 H (1 at 1.03, 1 at 1.04 and 1 at 1.05 Å) and 1 C at 1.49 Å", "H1, H2, H4, H5, H9 and H10": "1 C at 1.09 Å", "H3, H7 and H8": "1 N at 1.03 to 1.04 Å, facing 1 O at 1.83 to 1.96 Å (N–H···O 161 to 169°)", "H6": "1 N at 1.03 Å, facing 1 O at 2.10 Å (N–H···O 141°)", "H11": "1 N at 1.05 Å, facing 1 O at 1.71 Å (N–H···O 161°)", "Zn1": "5 O (4 at 1.93 to 2.00 and 1 at 2.74 Å) [2 more O at 3.26 to 3.33 Å]", "Zn2": "4 O (1 at 1.92, 1 at 1.93 and 2 at 1.94 Å) [ZnO₄ tetrahedron, angles 101 to 123°]", "C1, C2 and C3": "2 H at 1.09 Å (108 to 110° apart), 1 N at 1.49 to 1.50 Å and 1 C at 1.50 to 1.51 Å (N–C–C 110 to 114°)", "P1 and P2": "4 O at 1.52 to 1.57 Å", "O1, O3, O4, O5, O6, O7 and O8": "1 P at 1.53 to 1.57 Å and 1 Zn at 1.92 to 2.00 Å (P–O–Zn 110 to 143°)", "O2": "1 P at 1.52 Å and 2 Zn at 1.93 and 2.74 Å"}, "shortest_distances_of_other_pairs_Å": {"Zn–P": 2.93, "Zn–Zn": 3.75}, "lowest_mixture_of_other_formulas": [{"formula": "NH4ZnPO4", "space_group": "P6_3", "share_of_atoms": 0.786, "formation_energy_eV_per_atom": -1.46}, {"formula": "CH4", "space_group": "I-43m", "share_of_atoms": 0.134, "formation_energy_eV_per_atom": -0.258, "structure_is_from": "the Materials Project"}, {"formula": "C", "share_of_atoms": 0.08}], "energy_above_that_mixture_meV_per_atom": 71}, "measured": ["Measured at an unlisted temperature: a = 8.064 Å, b = 8.457 Å, c = 9.023 Å, α = 111.94°, β = 107.96° and γ = 103.65° (Inorganic Chemistry, 2000; COD 4321360). The relaxed volume is 3.5% smaller. In the measured cell, the relaxed fractional coordinates put every atom but H within 0.27 Å of its measured place, and every H within 0.49 Å. A measured place of H is often rough, above all where it was found with X-rays, which hardly see H and put it too near the atom that it is bonded to. One P atom's 4 nearest O in the measured crystal lie at a mean of 1.51 Å, and in the relaxed one the same atoms lie at a mean of 1.54 Å. Either the calculation or the measurement may be at fault, since published coordinates are often much less sure than the cell.", "Measured: volume 8.89 Å³/atom (293 K, diffraction)."], "structure": {"cell": {"a": 8.19, "b": 8.155, "c": 8.943, "alpha": 111.03, "beta": 109.14, "gamma": 104.06}, "sites": [["N", "2i", 0.0409, 0.396, 0.2976], ["N", "2i", 0.2917, 0.78, 0.0882], ["H", "2i", 0.0152, 0.8953, 0.7987], ["H", "2i", 0.0412, 0.203, 0.0682], ["H", "2i", -0.0138, 0.5044, 0.7429], ["H", "2i", 0.0578, 0.3366, 0.5077], ["H", "2i", 0.1721, 0.6915, 0.6299], ["H", "2i", 0.1866, 0.4462, 0.3583], ["H", "2i", 0.1894, 0.7451, 0.1285], ["H", "2i", 0.3057, 0.6571, 0.0165], ["H", "2i", 0.2955, 0.0298, 0.0693], ["H", "2i", 0.3319, 0.8667, 0.9039], ["H", "2i", 0.4175, 0.8745, 0.2079], ["Zn", "2i", 0.208, 0.9726, 0.4663], ["Zn", "2i", 0.4815, 0.4661, 0.2203], ["C", "2i", 0.0212, 0.6021, 0.5634], ["C", "2i", 0.0405, 0.8024, 0.8573], ["C", "2i", 0.249, 0.8781, 0.9781], ["P", "2i", 0.1818, 0.2766, 0.8155], ["P", "2i", 0.4861, 0.7629, 0.5434], ["O", "2i", 0.022, 0.7271, 0.2421], ["O", "2i", 0.1678, 0.0948, 0.6714], ["O", "2i", 0.2554, 0.2797, 0.998], ["O", "2i", 0.3077, 0.4648, 0.8328], ["O", "2i", 0.2965, 0.143, 0.3758], ["O", "2i", 0.3938, 0.6512, 0.3355], ["O", "2i", 0.4121, 0.9204, 0.6001], ["O", "2i", 0.4232, 0.6239, 0.6123]], "relaxed_in": "r²SCAN+rVV10", "before_relaxation": {"source": "a measured one from the Crystallography Open Database", "space_group": "P-1", "cell": {"a": 8.064, "b": 8.457, "c": 9.023, "alpha": 111.94, "beta": 107.96, "gamma": 103.65}, "sites": [["N", "2i", 0.0209, 0.404, 0.2846], ["N", "2i", 0.3022, 0.7835, 0.0929], ["H", "2i", 0.0138, 0.8676, 0.8103], ["H", "2i", 0.0256, 0.2128, 0.0673], ["H", "2i", 0.041, 0.5357, 0.7585], ["H", "2i", 0.0718, 0.363, 0.4989], ["H", "2i", 0.1433, 0.6813, 0.607], ["H", "2i", 0.146, 0.4655, 0.323], ["H", "2i", 0.2405, 0.7965, 0.1603], ["H", "2i", 0.2681, 0.6632, 0.0222], ["H", "2i", 0.293, 0.0065, 0.0593], ["H", "2i", 0.3228, 0.8626, 0.9102], ["H", "2i", 0.4268, 0.8363, 0.1621], ["Zn", "2i", 0.2046, 0.9796, 0.472], ["Zn", "2i", 0.4801, 0.4611, 0.2213], ["C", "2i", 0.0143, 0.5955, 0.5632], ["C", "2i", 0.0436, 0.7902, 0.8622], ["C", "2i", 0.2537, 0.8751, 0.982], ["P", "2i", 0.1842, 0.2812, 0.8171], ["P", "2i", 0.4822, 0.763, 0.5464], ["O", "2i", 0.0168, 0.7324, 0.2325], ["O", "2i", 0.1734, 0.1098, 0.6761], ["O", "2i", 0.2666, 0.2861, 0.9924], ["O", "2i", 0.2985, 0.4578, 0.8219], ["O", "2i", 0.3043, 0.1438, 0.3879], ["O", "2i", 0.3833, 0.633, 0.3438], ["O", "2i", 0.3997, 0.9124, 0.589], ["O", "2i", 0.4399, 0.6568, 0.6425]]}}, "notes_on_the_results": {"notes": ["DFT reaches this structure both by itself and after a learned potential has taken the relaxation's first steps. No distortion of lower symmetry was looked for, except any that an order of spins or orbitals brings, so the crystal may be unstable against one.", "Through its 5 O, Zn1 shares edges with 1 Zn and 1 P, and corners with 3 P. Through its 4 O, Zn2 shares corners with 4 P. Through its 4 O, P1 shares an edge with 1 Zn, and corners with 3 Zn. Through its 4 O, P2 shares corners with 4 Zn. That count leaves out N and C.", "No moments survive from a start with parallel spins.", "The band gap is direct, at Γ. The valence bands are as high at the zone-boundary point k = (0.5, 0, 0), to within 0.01 eV. Here k is in the reciprocal axes of the conventional cell."]}, "run_times": {"relaxation_and_ground_state": ["The learned potential PET-MAD, first guess at the structure, which DFT may not use (56 atoms): 32 s on 4 vCPUs (AMD EPYC).", "r²SCAN+rVV10 single point, 2 runs (56 atoms, 3×3×3 k-mesh, spin-polarised): 18 to 20 s each on 16 vCPUs (AMD EPYC).", "r²SCAN+rVV10 relaxation, 3 runs (56 atoms): from 35 s (18 k-points, 12 steps) to 62 s (3×3×3 k-mesh, 13 steps) on 16 vCPUs (AMD EPYC), summing to 2.2 min.", "r²SCAN+rVV10 single point with band energies, 2 runs (56 atoms, 3×3×3 k-mesh): 14 s (bands at 29 k-points) and 43 s (bands at 120 k-points) on 16 vCPUs (AMD EPYC).", "Together these used 63 vCPU-minutes."]}}